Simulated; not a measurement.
{"formula": "Li2PdH2", "space_group": "I4/mmm", "property": "relaxed structure and formation energy", "method": {"name": "r²SCAN", "program": "dft", "known_error": "On compounds other than oxides and halides in our tests, it missed measured formation enthalpies by 0.06 eV per atom and volumes by 1.6% on average. Its competing phases and elements may have used any of our builds. Put on one zero, their energies agreed within 0.13 meV per atom in nine of ten, but about one magnetic run in fifty ended in another state."}, "notes": ["A learned potential took the relaxation's first steps, and DFT finished it. No distortion of lower symmetry was looked for, except any that an order of spins or orbitals brings, so the crystal may be unstable against one.", "The hull is built from a list of measured and predicted phases of these elements, in the same method. Most of those were relaxed by a learned potential and then loosely by DFT, which in a few left the potential's cell as it was.", "In our tests the cohesive energies of 22 transition metals missed by 0.4 eV per atom on average, and a compound carries its elements' errors in proportion.", "The states at the Fermi level are averaged over about 0.1 eV.", "The formation energy leaves out zero-point energy, which matters with so much hydrogen.", "The formation energy is relative to bcc Li, fcc Pd (ferromagnetic in r²SCAN, unlike the real metal; the moments lower that metal by about 10 meV per Pd atom) and H₂ molecules.", "Our list of phases has no other structure of this formula, so none was compared."], "values": {"formation_energy_eV_per_atom": -0.463, "energy_above_hull_meV_per_atom": 0, "cohesive_energy_eV_per_atom": 2.85, "band_gap_eV": 0.0, "states_at_fermi_level_per_eV_per_atom": 0.07, "unenhanced_sommerfeld_coefficient_mJ_per_K2_per_mol_of_atoms": 0.16, "density_g_per_cm3": 4.15, "volume_Å3_per_atom": 9.79, "magnetic_order": "none", "dimensions_of_bonding": 3, "is_polar": false, "nearest_neighbours_Å": {"Pd–H": 1.67, "Li–H": 1.97}, "neighbours": {"Li": "5 H (1 at 1.97 and 4 at 2.19 Å)", "Pd": "2 H at 1.67 Å (180° apart)", "H": "1 Pd at 1.67 Å and 5 Li (1 at 1.97 and 4 at 2.19 Å)"}, "shortest_distances_of_other_pairs_Å": {"Li–Pd": 2.65, "Li–Li": 2.99, "Pd–Pd": 3.09}, "lowest_mixture_of_other_formulas": [{"formula": "LiPdH", "space_group": "P4/mmm", "share_of_atoms": 0.6, "formation_energy_eV_per_atom": -0.415, "structure_is_from": "our own calculations"}, {"formula": "LiH", "space_group": "Fm-3m", "share_of_atoms": 0.4, "formation_energy_eV_per_atom": -0.468, "structure_is_from": "the Materials Project"}], "energy_above_that_mixture_meV_per_atom": -26}, "structure": {"cell": {"a": 3.089, "c": 10.265}, "sites": [["Li", "4e", 0, 0, 0.3543], ["Pd", "2a", 0, 0, 0], ["H", "4e", 0, 0, 0.1627]], "relaxed_in": "r²SCAN", "before_relaxation": {"source": "a calculated one from the Materials Project", "space_group": "I4/mmm", "cell": {"a": 3.079, "c": 10.238}, "sites": [["Li", "4e", 0, 0, 0.3548], ["Pd", "2a", 0, 0, 0], ["H", "4e", 0, 0, 0.1633]]}}, "notes_on_the_results": {"notes": ["Through its 5 H, Li shares edges with 8 Li, and corners with 4 Li (Li–H–Li 171°). That count leaves out Pd.", "The relaxed crystal is itself among the listed phases, one from the Materials Project, and the Materials Project or the COD lists a sample in its space group.", "No moments survive from a start with parallel spins.", "Its electrons could fill whole bands, but these overlap the next by at least 1.18 eV."]}, "run_times": {"relaxation_and_ground_state": ["r²SCAN single point, 4 runs (5 atoms): from 5 s (243 k-points, spin-polarised) to 7 s (800 k-points, spin-polarised, light settings) on 4 vCPUs (AMD EPYC), summing to 23 s.", "r²SCAN relaxation (5 atoms, 800 k-points, 7 steps): 8 s on 4 vCPUs (AMD EPYC).", "r²SCAN single point with band energies (5 atoms, 972 k-points, bands at 349 k-points): 6 s on 4 vCPUs (AMD EPYC).", "Together these used 2.5 vCPU-minutes."]}}